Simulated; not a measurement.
{"formula": "Sr2ZnIrO6", "space_group": "I4/m", "property": "Bader charges", "method": {"name": "r²SCAN, with Bader's analysis of the density", "program": "our DFT code", "known_error": "In our tests on over 100 crystals, our DFT code's and VASP's mean charges of an element differed by 0.01 e in the median, and by about 0.3 e at most, in perchlorates, where our DFT code's match a calculation with all the electrons."}, "notes": ["A Bader charge is not an oxidation state: in a salt it's usually smaller, and in an alloy it also counts how the atoms share the space.", "Our own script averages the atoms' charges, and gives any maximum of the density on a bond between two like atoms of a non-metal or metalloid to those atoms.", "The values leave out spin–orbit coupling.", "The remaining notes are on the crystal's structure and ground state.", "The magnetic orders were compared without spin–orbit coupling, which is strong on Ir, and can change which is lowest.", "r²SCAN can choose the wrong magnetic order, or give one to a crystal that really has none."], "caution": "The crystal's structure or ground state is in some doubt; see the notes after the results.", "values": {"mean_charges_e": {"Sr": 1.64, "Zn": 1.44, "Ir": 2.25, "O": -1.16}, "mean_basin_volumes_Å3": {"Sr": 15.8, "Zn": 8.1, "Ir": 10.3, "O": 12.3}}, "structure": {"cell": {"a": 5.543, "c": 8.038}, "sites": [["Sr", "4d", 0, 0.5, 0.25], ["Zn", "2a", 0, 0, 0], ["Ir", "2b", 0, 0, 0.5], ["O", "4e", 0, 0, 0.2597], ["O", "8h", 0.2147, 0.3015, 0]], "relaxed_in": "r²SCAN", "starting_structure": "a calculated one from the Open Quantum Materials Database"}, "ground_state": {"method": "r²SCAN", "program": "our DFT code", "energy_above_hull_meV_per_atom": 0, "magnetic_order": "antiferromagnetic"}, "notes_on_the_results": {"notes": ["The remaining notes are on the crystal's structure and ground state.", "Without a U, the gap in r²SCAN of a compound with moments on an open d shell can be several times too narrow."]}, "run_times": {"this_property": ["Our DFT code, r²SCAN single point with Bader charges (20 atoms, 150 k-points, spin-polarised): 16 s on 16 vCPUs (AMD EPYC)."]}}